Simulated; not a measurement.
{"series": "The hops that limit the travel of guests between the sites in zircon-type ZrSiO4, at the charge +3", "what_changes": "the guest", "about": "These values are gathered from the members' own records, and the series may have further members that aren't given here. A pair of members is compared in the methods that have both. The methods disagree on it if two put it in opposite orders, each by more than any stated margin, and it's otherwise too close to tell if one is within that margin. Signs are counted likewise. A percentage is null where the mean size is within the margin. Agreement between methods doesn't show that they're right.", "quantities": [{"quantity": "the migration volume, in Å³", "methods_and_checks": ["Plane-wave PAW DFT, from supercells' stresses, with each method on its own lattice. This kind missed its check against measurements. The main methods missed five measured migration volumes, all small, by 93% of their mean size on average. Only one was in a host with a gap, germanium, where r²SCAN has the right sign but over twice the size. No saddle's anisotropy was checked. A migration volume can depend on the supercell's size, mostly in oxides and Ge. In r²SCAN a larger supercell changed 13 of 77 migration volumes by over 10% and 0.5 Å³, with a median of 19% among those. Ten of them were among the 32 in oxides, and two among the five in Ge."], "members": [{"member": "an interstitial Al"}, {"member": "an interstitial As"}, {"member": "an interstitial B"}, {"member": "an interstitial Co", "note": "By the search, a change of spin on the way could lower the barrier."}, {"member": "an interstitial Cr"}, {"member": "an interstitial Fe"}, {"member": "an interstitial Ga"}, {"member": "an interstitial In", "r²SCAN": 0.0}, {"member": "an interstitial Mn"}, {"member": "an interstitial N", "note": "The atom that moves most is Si."}, {"member": "an interstitial Sb", "note": "In its lowest form the added Sb has taken a site of Zr, and the atom between the sites is the Zr that it ousted.", "PBEsol": -2.5}]}]}